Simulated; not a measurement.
{"formula": "HfRh3", "space_group": "Pm-3m", "property": "relaxed structure and ground state", "method": {"name": "r²SCANh", "program": "dft", "in_general": "The crystal is relaxed with density functional theory in a plane-wave PAW code, using r²SCANh, a hybrid of r²SCAN with a tenth of exact exchange, with spin. DFT starts from a learned potential's guess (PET-MAD or PET-OMat) where that lies near the starting structure, and from the starting structure too where the guess goes far. A few collinear magnetic orders are tried wherever a moment survives, and the relaxation keeps the starting symmetry unless such an order lowers it. All this is at 0 K, for perfectly ordered crystals, without zero-point energy, spin–orbit coupling, a Hubbard U or long-range dispersion forces. Here r²SCAN relaxes each crystal first and searches its magnetic orders. r²SCANh then relaxes it again on a coarser k-mesh, and its energy is corrected to the usual mesh by the change that r²SCAN shows between the two. That leaves an error of about 2 meV per atom in an insulator, and up to 20 in a metal. Where both functionals give a crystal no moments and a gap of over 0.15 eV, and r²SCAN shows that the coarser mesh displaces its structure, that is corrected in the same way."}, "notes": ["r²SCANh began from r²SCAN's result, and ran on a coarser k-mesh. Its energy is corrected to the usual mesh by the change that r²SCAN shows between the two, which in a metal leaves it uncertain by 5 to 20 meV per atom."], "structure": {"cell": {"a": 3.904}, "sites": [["Hf", "1a", 0, 0, 0], ["Rh", "3c", 0, 0.5, 0.5]], "relaxed_in": "r²SCANh", "starting_structure": "a measured one from the Crystallography Open Database", "before_relaxation": {"space_group": "Pm-3m", "cell": {"a": 3.911}, "sites": [["Hf", "1a", 0, 0, 0], ["Rh", "3c", 0, 0.5, 0.5]]}}, "values": {"volume_Å3_per_atom": 14.87, "density_g_per_cm3": 13.6, "formation_energy_eV_per_atom": -0.867, "band_gap_eV": 0.0, "magnetic_order": "none"}, "measured": ["Measured at an unlisted temperature: a = 3.911 Å (Transactions of the American Institute of Mining, Metallurgical and Petroleum Engineers 215, 976, 1959; COD 1537856). The relaxed volume is 0.5% smaller."], "notes_on_the_results": {"notes": ["Relaxed HfRh₃: space group Pm-3m, 4 atoms in the primitive cell, 14.87 Å³ per atom, 13.60 g/cm³", "Neighbours: Hf has 12 Rh at 2.76 Å [cuboctahedron]. Rh has 4 Hf at 2.76 Å and 8 Rh at 2.76 Å [cuboctahedron]. The shortest Hf–Hf distance is 3.90 Å.", "Formation energy: −0.867 eV per atom, from hcp Hf (space group P6_3/mmc) and fcc Rh (space group Fm-3m).", "Magnetism: no moments. No lower state with moments came from a search in r²SCAN, or from a start with high spins in r²SCANh.", "r²SCAN had relaxed the crystal to 15.01 Å³ per atom.", "Band gap (r²SCANh): none, so it is a metal."]}, "run_times": {"this_calculation": ["r²SCAN single point, 18 runs: from 1 s (4 atoms, 9×9×9 k-mesh, light settings) to 52 s (8 atoms, 432 k-points, spin-polarised, light settings) on 4 vCPUs, summing to 3.5 min.", "r²SCAN relaxation, 2 runs (4 atoms, 4 steps): 6 s (686 k-points) and 15 s (3,456 k-points) on 4 vCPUs (AMD EPYC).", "r²SCANh single point, 3 runs (4 atoms, 500 k-points): from 24 s to 70 s (spin-polarised) on 16 vCPUs, summing to 2.5 min.", "r²SCANh relaxation (4 atoms, 500 k-points, 4 steps): 94 s on 16 vCPUs (Intel Xeon).", "Together these used 80 vCPU-minutes."]}}